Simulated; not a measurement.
{"series": "Wet etching by HF, with 3 further water molecules: Si(OH)₂R–NHSiH₃", "what_changes": "the group R on the centre", "about": "These values are gathered from the members' own records, and the series may have further members that aren't given here. A pair of members is compared in the methods that have both. The methods disagree on it if two put it in opposite orders, each by more than any stated margin, and it's otherwise too close to tell if one is within that margin. Signs are counted likewise. A percentage is null where the mean size is within the margin. Agreement between methods doesn't show that they're right.", "quantities": [{"quantity": "the free-energy barrier at 25 °C, in kJ/mol, as the largest rise from the separate reactants, their complex or an intermediate", "methods_and_checks": ["Each cluster is a free molecule, whose name gives the bond that breaks after a dash, or as atoms 1 and 2 of its SMILES, and one step's rate isn't a film's etch rate. The functionals' values are def2-TZVPD single points by PySCF 2.15.1, in SMD water unless another continuum is named, on B3LYP-D4's structures, which a learned potential proposed, and with B3LYP-D4's vibrations. Any CCSD(T) is Psi4 1.11's DLPNO, with MP2's correction to the basis limit and ωB97M-V's solvation. The separate reactants are the cluster alone, and the etchant with its waters, each at 1 mol/L but for water, which is pure. Every method's barrier is along the path whose top is the lowest found by ωB97M-V, though it may start from a minimum beside that path, and every method's highest free energy is on that same path, which needn't be the lowest by the other methods. These calculations missed their check against measurements. ωB97M-V's barriers are 13 kJ/mol (17%) off on average for molecules in water, and order 49 of 53 clearly different pairs rightly, but its differences are about as far off as the measured ones are large. Against films' etch rates it's 27 kJ/mol (30%) off for Si, Ge and their compounds, and 44 (54%) too low for metals' oxides. It orders only 24 of 35 clear pairs of films rightly, and wrongly makes nitride faster than silica in dilute HF, and Ge slower than Si in H₂O₂."], "members": [{"member": "SiH(OH)₂–NHSiH₃", "note": "Associative.", "ωB97M-V": 47.4, "PBE0-D3(BJ)": 52.8, "r²SCAN-D4": 44.6, "LC-ωPBE-D3(BJ)": 50.1, "CCSD(T)": 55.9, "ωB97M-V in C-PCM": 53.8}, {"member": "Si(CH₃)(OH)₂–NHSiH₃", "note": "Associative.", "ωB97M-V": 49.1, "PBE0-D3(BJ)": 52.7, "r²SCAN-D4": 44.9, "LC-ωPBE-D3(BJ)": 50.8, "CCSD(T)": 55.4, "ωB97M-V in C-PCM": 57.6}, {"member": "Si(CH₂SiH₃)(OH)₂–NHSiH₃", "note": "Associative.", "ωB97M-V": 52.0, "PBE0-D3(BJ)": 55.2, "r²SCAN-D4": 47.1, "LC-ωPBE-D3(BJ)": 53.3, "ωB97M-V in C-PCM": 59.3}, {"member": "SiCl(OH)₂–NHSiH₃", "note": "Associative.", "ωB97M-V": 42.8, "PBE0-D3(BJ)": 44.7, "r²SCAN-D4": 38.7, "LC-ωPBE-D3(BJ)": 44.0, "CCSD(T)": 53.0, "ωB97M-V in C-PCM": 50.8}, {"member": "Si(OPO(OH)₂)(OH)₂–NHSiH₃", "note": "Associative.", "ωB97M-V": 23.5, "PBE0-D3(BJ)": 32.5, "r²SCAN-D4": 29.8, "LC-ωPBE-D3(BJ)": 27.8}, {"member": "Si(OSi(OH)₃)(OH)₂–NHSiH₃", "note": "Associative.", "ωB97M-V": 36.2, "PBE0-D3(BJ)": 38.2, "r²SCAN-D4": 29.0, "LC-ωPBE-D3(BJ)": 39.3, "ωB97M-V in C-PCM": 36.8}]}, {"quantity": "the path's highest free energy above the separate reactants at 25 °C, in kJ/mol", "methods_and_checks": ["Each cluster is a free molecule, whose name gives the bond that breaks after a dash, or as atoms 1 and 2 of its SMILES, and one step's rate isn't a film's etch rate. The functionals' values are def2-TZVPD single points by PySCF 2.15.1, in SMD water unless another continuum is named, on B3LYP-D4's structures, which a learned potential proposed, and with B3LYP-D4's vibrations. Any CCSD(T) is Psi4 1.11's DLPNO, with MP2's correction to the basis limit and ωB97M-V's solvation. The separate reactants are the cluster alone, and the etchant with its waters, each at 1 mol/L but for water, which is pure. Every method's barrier is along the path whose top is the lowest found by ωB97M-V, though it may start from a minimum beside that path, and every method's highest free energy is on that same path, which needn't be the lowest by the other methods. These calculations missed their check against measurements. ωB97M-V's barriers are 13 kJ/mol (17%) off on average for molecules in water, and order 49 of 53 clearly different pairs rightly, but its differences are about as far off as the measured ones are large. Against films' etch rates it's 27 kJ/mol (30%) off for Si, Ge and their compounds, and 44 (54%) too low for metals' oxides. It orders only 24 of 35 clear pairs of films rightly, and wrongly makes nitride faster than silica in dilute HF, and Ge slower than Si in H₂O₂."], "members": [{"member": "SiH(OH)₂–NHSiH₃", "ωB97M-V": 47.4, "PBE0-D3(BJ)": 52.8, "r²SCAN-D4": 44.6, "LC-ωPBE-D3(BJ)": 50.1, "CCSD(T)": 55.9, "ωB97M-V in C-PCM": 53.8}, {"member": "Si(CH₃)(OH)₂–NHSiH₃", "ωB97M-V": 49.1, "PBE0-D3(BJ)": 52.7, "r²SCAN-D4": 44.9, "LC-ωPBE-D3(BJ)": 50.8, "CCSD(T)": 55.4, "ωB97M-V in C-PCM": 57.6}, {"member": "Si(CH₂SiH₃)(OH)₂–NHSiH₃", "ωB97M-V": 52.0, "PBE0-D3(BJ)": 55.2, "r²SCAN-D4": 47.1, "LC-ωPBE-D3(BJ)": 53.3, "ωB97M-V in C-PCM": 59.3}, {"member": "SiCl(OH)₂–NHSiH₃", "ωB97M-V": 42.8, "PBE0-D3(BJ)": 44.7, "r²SCAN-D4": 38.7, "LC-ωPBE-D3(BJ)": 44.0, "CCSD(T)": 53.0, "ωB97M-V in C-PCM": 50.8}, {"member": "Si(OPO(OH)₂)(OH)₂–NHSiH₃", "ωB97M-V": 14.5, "PBE0-D3(BJ)": 11.3, "r²SCAN-D4": 4.2, "LC-ωPBE-D3(BJ)": 14.0, "ωB97M-V in C-PCM": 13.3}, {"member": "Si(OSi(OH)₃)(OH)₂–NHSiH₃", "ωB97M-V": 36.2, "PBE0-D3(BJ)": 38.2, "r²SCAN-D4": 29.0, "LC-ωPBE-D3(BJ)": 39.3, "ωB97M-V in C-PCM": 36.8}], "agreement": {"margin": 4.0, "all methods": {"on_each_member's_sign": {"agree": 6, "disagree": 0}, "on_each_pair's_order": {"agree": 10, "disagree": 0, "too_close_to_tell": 5}}, "PBE0-D3(BJ) against ωB97M-V": {"on_each_member's_sign": {"agree": 6, "disagree": 0}, "on_each_pair's_order": {"agree": 12, "disagree": 0, "too_close_to_tell": 3}, "mean_difference": 2.15, "mean_absolute_difference_as_percent_of_the_mean_size": 8.0, "mean_absolute_difference_in_changes_between_members_as_percent_of_their_mean_size": 21.4}, "r²SCAN-D4 against ωB97M-V": {"on_each_member's_sign": {"agree": 6, "disagree": 0}, "on_each_pair's_order": {"agree": 12, "disagree": 0, "too_close_to_tell": 3}, "mean_difference": -5.58, "mean_absolute_difference_as_percent_of_the_mean_size": 13.8, "mean_absolute_difference_in_changes_between_members_as_percent_of_their_mean_size": 20.6}, "LC-ωPBE-D3(BJ) against ωB97M-V": {"on_each_member's_sign": {"agree": 6, "disagree": 0}, "on_each_pair's_order": {"agree": 12, "disagree": 0, "too_close_to_tell": 3}, "mean_difference": 1.58, "mean_absolute_difference_as_percent_of_the_mean_size": 4.3, "mean_absolute_difference_in_changes_between_members_as_percent_of_their_mean_size": 9.9}, "ωB97M-V in C-PCM against ωB97M-V": {"on_each_member's_sign": {"agree": 6, "disagree": 0}, "on_each_pair's_order": {"agree": 12, "disagree": 0, "too_close_to_tell": 3}, "mean_difference": 4.93, "mean_absolute_difference_as_percent_of_the_mean_size": 13.2, "mean_absolute_difference_in_changes_between_members_as_percent_of_their_mean_size": 31.0}, "CCSD(T) against ωB97M-V": {"on_each_member's_sign": {"agree": 3, "disagree": 0}, "on_each_pair's_order": {"agree": 0, "disagree": 0, "too_close_to_tell": 3}, "mean_difference": 8.33, "mean_absolute_difference_as_percent_of_the_mean_size": 17.9, "mean_absolute_difference_in_changes_between_members_as_percent_of_their_mean_size": 61.9}}}, {"quantity": "the free energy of the whole reaction with the neutral reagent, between separate molecules with no explicit water at 25 °C, in kJ/mol", "methods_and_checks": ["Each cluster is a free molecule, whose name gives the bond that breaks after a dash, or as atoms 1 and 2 of its SMILES, and one step's rate isn't a film's etch rate. The functionals' values are def2-TZVPD single points by PySCF 2.15.1, in SMD water unless another continuum is named, on B3LYP-D4's structures, which a learned potential proposed, and with B3LYP-D4's vibrations. Any CCSD(T) is Psi4 1.11's DLPNO, with MP2's correction to the basis limit and ωB97M-V's solvation. The separate reactants are the cluster alone, and the etchant with its waters, each at 1 mol/L but for water, which is pure.", "Against eight measured equilibria, ωB97M-V's net reactions are 28 kJ/mol (109%) too favourable for the four in which HF replaces a borate's OH, and 6 (47%) off on average for the rest.", "Against the NBS tables (Wagman et al., J. Phys. Chem. Ref. Data 11, Suppl. 2, 1982), ωB97M-V in SMD hydrates a lone HF 14 kJ/mol (43%) too weakly, and a water 4 kJ/mol (16%) too strongly, which by itself makes the side with HF too high."], "members": [{"member": "SiH(OH)₂–NHSiH₃", "ωB97M-V": -73.5, "PBE0-D3(BJ)": -69.2, "r²SCAN-D4": -76.9, "LC-ωPBE-D3(BJ)": -69.1, "CCSD(T)": -72.3, "ωB97M-V in C-PCM": -74.9}, {"member": "Si(CH₃)(OH)₂–NHSiH₃", "ωB97M-V": -77.1, "PBE0-D3(BJ)": -72.8, "r²SCAN-D4": -81.3, "LC-ωPBE-D3(BJ)": -72.3, "CCSD(T)": -75.5, "ωB97M-V in C-PCM": -78.0}, {"member": "Si(CH₂SiH₃)(OH)₂–NHSiH₃", "ωB97M-V": -76.6, "PBE0-D3(BJ)": -71.6, "r²SCAN-D4": -81.1, "LC-ωPBE-D3(BJ)": -70.3, "CCSD(T)": -75.4, "ωB97M-V in C-PCM": -78.3}, {"member": "SiCl(OH)₂–NHSiH₃", "ωB97M-V": -61.2, "PBE0-D3(BJ)": -57.0, "r²SCAN-D4": -66.9, "LC-ωPBE-D3(BJ)": -55.8, "CCSD(T)": -60.9, "ωB97M-V in C-PCM": -62.5}, {"member": "Si(OPO(OH)₂)(OH)₂–NHSiH₃", "ωB97M-V": -62.4, "PBE0-D3(BJ)": -58.3, "r²SCAN-D4": -68.1, "LC-ωPBE-D3(BJ)": -56.4, "CCSD(T)": -63.2, "ωB97M-V in C-PCM": -62.5}, {"member": "Si(OSi(OH)₃)(OH)₂–NHSiH₃", "ωB97M-V": -68.6, "PBE0-D3(BJ)": -64.0, "r²SCAN-D4": -74.2, "LC-ωPBE-D3(BJ)": -61.9, "CCSD(T)": -69.9, "ωB97M-V in C-PCM": -72.2}], "agreement": {"margin": 4.0, "all methods": {"on_each_member's_sign": {"agree": 6, "disagree": 0}, "on_each_pair's_order": {"agree": 10, "disagree": 0, "too_close_to_tell": 5}}, "PBE0-D3(BJ) against ωB97M-V": {"on_each_member's_sign": {"agree": 6, "disagree": 0}, "on_each_pair's_order": {"agree": 11, "disagree": 0, "too_close_to_tell": 4}, "mean_difference": 4.42, "mean_absolute_difference_as_percent_of_the_mean_size": 6.3, "mean_absolute_difference_in_changes_between_members_as_percent_of_their_mean_size": 4.5}, "r²SCAN-D4 against ωB97M-V": {"on_each_member's_sign": {"agree": 6, "disagree": 0}, "on_each_pair's_order": {"agree": 10, "disagree": 0, "too_close_to_tell": 5}, "mean_difference": -4.85, "mean_absolute_difference_as_percent_of_the_mean_size": 6.9, "mean_absolute_difference_in_changes_between_members_as_percent_of_their_mean_size": 13.5}, "LC-ωPBE-D3(BJ) against ωB97M-V": {"on_each_member's_sign": {"agree": 6, "disagree": 0}, "on_each_pair's_order": {"agree": 11, "disagree": 0, "too_close_to_tell": 4}, "mean_difference": 5.6, "mean_absolute_difference_as_percent_of_the_mean_size": 8.0, "mean_absolute_difference_in_changes_between_members_as_percent_of_their_mean_size": 13.1}, "CCSD(T) against ωB97M-V": {"on_each_member's_sign": {"agree": 6, "disagree": 0}, "on_each_pair's_order": {"agree": 10, "disagree": 0, "too_close_to_tell": 5}, "mean_difference": 0.367, "mean_absolute_difference_as_percent_of_the_mean_size": 1.5, "mean_absolute_difference_in_changes_between_members_as_percent_of_their_mean_size": 16.9}, "ωB97M-V in C-PCM against ωB97M-V": {"on_each_member's_sign": {"agree": 6, "disagree": 0}, "on_each_pair's_order": {"agree": 10, "disagree": 0, "too_close_to_tell": 5}, "mean_difference": -1.5, "mean_absolute_difference_as_percent_of_the_mean_size": 2.1, "mean_absolute_difference_in_changes_between_members_as_percent_of_their_mean_size": 15.7}}}]}